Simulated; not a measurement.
{"formula": "WRuIr2", "space_group": "Cmcm", "property": "optical response and colour of a metal", "method": {"name": "r²SCAN", "program": "dft", "known_error": "In our tests on 21 metals, its reflectance near 633 nm missed the measured one by 4 percentage points in the median, but by 19 to 28 in copper, TiN and AuAl₂, and in an earlier test by 38 in VN."}, "notes": ["The spectrum is that of independent particles, without local fields or spin–orbit coupling. The free electrons' damping isn't calculated, but taken as 0.1 eV. The transitions between bands are smeared by 0.1 eV, and their lifetimes, which would smooth peaks and dips, are left out.", "A reflectance is a flat surface's at normal incidence, and the colour is that of its mirror reflection in daylight. They and ε are means over polarisations. The film is free-standing and has that mean ε, and the sunlight is AM1.5G. The sphere is far smaller than the wavelength, and a value for a range is a mean over photon energy.", "The lowest plasmon is taken as the first energy at which ε₁ rises through zero with an ε₂ under 2, or under 5 if that zero is sharp."], "caution": "The crystal's structure or ground state is in some doubt; see the notes after the results.", "structure": {"cell": {"a": 5.468, "b": 9.55, "c": 4.373}, "sites": [["W", "4c", 0, 0.1685, 0.25], ["Ru", "4c", 0, 0.6661, 0.25], ["Ir", "8g", 0.2484, 0.4163, 0.25]], "relaxed_in": "r²SCAN", "starting_structure": "a guess, made by putting other elements into another crystal's structure, and relaxing or resizing it with learned potentials"}, "values": {"unscreened_plasma_energy_of_free_electrons_eV": 4.87, "least_unscreened_plasma_energy_over_polarisations_eV": 4.6, "polarisation_of_plasmon_and_onset": "along c", "lowest_plasmon_eV": null, "interband_onset_eV": null, "reflectance_percent": {"450 nm": 62, "550 nm": 60, "633 nm": 57, "650 nm": 57}, "permittivity_at_633_nm": {"ε1": 18, "ε2": 34}, "interband_ε2": {"0.5 eV": 34, "0.75 eV": 32, "1 eV": 32, "1.25 eV": 37, "1.5 eV": 38, "2 eV": 34, "3 eV": 38, "5 eV": 15}, "colour_CIELAB": {"L*": 82, "a*": -2, "b*": -2, "C*": 2}, "sunlight_absorbed_by_an_opaque_piece_percent": 39, "daylight_through_a_10_nm_film_percent": 10, "width_of_hyperbolic_range_eV": 0.0, "absorption_of_a_small_sphere_in_water_um2_per_um3": {"400 to 700 nm": 5.7, "700 to 1350 nm": 2.7}, "mean_interband_ε2_from_800_to_2500_nm": 34}, "ground_state": {"method": "r²SCAN", "program": "dft", "energy_above_hull_meV_per_atom": 0, "magnetic_order": "none"}, "notes_on_the_results": {"notes": ["The free electrons' plasma energy is 4.87 eV (4.6 along a, 4.6 along b and 5.3 along c). The plasmon is given for light polarised along c, where the crystal conducts best. That polarisation's ε₁ first rises through zero at 0.84 eV, but with an ε₂ of 24 that is too damped to count as a plasmon. That polarisation has no plasmon up to 24 eV.", "Up to 8 eV, the mean ε₂ of the transitions between bands has local peaks of 40 at 1.6 eV and 41 at 2.4 eV. For light polarised along c, the ε₂ of the transitions between bands is already over 1 at 0.3 eV, the lowest energy that is looked at, so no onset is given.", "At 633 nm, depending on the polarisation, it reflects 55% along a, 54% along b and 63% along c, a contrast of 8 points by the unrounded values.", "The absorption of a small sphere of it in water has no strong, clear peak between 0.5 and 5 eV, but rises to 28 μm² per μm³ by 5 eV. The sphere's plasmon needs ε₁ near −3.5 and a small ε₂.", "From 2.62 eV to 3.45 eV, ε₁ is negative for one polarisation and positive for another, and that is the widest of several such stretches. But to count as hyperbolic it has to be larger in size than ε₂ in both, and no such range is 0.05 eV wide. Within that stretch it comes nearest at 3.13 eV, where ε is 6.1 + 40i along a, 7.0 + 40i along b and −6.1 + 35i along c.", "The remaining notes are on the crystal's structure and ground state.", "Learned potentials relaxed some other structures of this formula and put them higher, and DFT didn't calculate them, so one may still be lower."]}, "run_times": {"this_property": ["r²SCAN single point with independent-particle optics (8 atoms, 576 k-points, 288-point k-mesh for the optics, 141 bands, k·p interpolation between the k-points): 2.0 min on 4 vCPUs (AMD EPYC)."]}}